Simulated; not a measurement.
{"formula": "BiCoPa2O8", "space_group": "I-4", "property": "effective masses", "method": {"name": "r²SCAN+U without spin–orbit coupling or phonons, as the bare bands' conductivity masses, averaged over each edge's carriers at 300 K", "program": "The DFT code and BoltzTraP2 26.3.1", "known_error": "We have no test on magnets or on bands as narrow as its electrons', whose masses depend strongly on the functional and the U, and whose real carriers often hop as small polarons."}, "notes": ["A carrier's mass is the harmonic mean over directions.", "The distance to the next band is the least at one k-point, among the states within 0.1 eV of the edge.", "The masses are averaged over magnetic domains.", "The moments are held in their order, which a real crystal may have lost at 300 K. Another order, even of nearly the same energy, can halve or double a heavy mass.", "Values are capped at 50 mₑ. A heavier mass is only rough, and the interpolation's noise can make it far too light.", "These masses can depend strongly on the U, and with the same U two codes differed by a quarter in one of our tests. Real carriers in such a crystal may hop as small polarons, which are left out.", "In reality an actinide's 5f bands are much changed by spin–orbit coupling and by correlation, which are left out, so the figures for any edge that is made of them are only a rough guide.", "The remaining notes are on the crystal's structure and ground state.", "Few compounds of Pa have been made, so a missing competing phase is likelier than usual.", "In our tests on oxides, the gap in r²SCAN with a U missed measured ones by 0.5 eV on average, and was about as often too wide as too narrow.", "r²SCAN+U can choose the wrong magnetic order, or give one to a crystal that really has none."], "caution": "Some of these results are doubtful; see the notes after them.", "structure": {"cell": {"a": 5.366, "c": 10.889}, "sites": [["Bi", "2a", 0, 0, 0], ["Co", "2c", 0, 0.5, 0.25], ["Pa", "2b", 0, 0, 0.5], ["Pa", "2d", 0, 0.5, 0.75], ["O", "8g", 0.1893, 0.292, 0.599], ["O", "8g", 0.2037, 0.2702, 0.3416]], "relaxed_in": "r²SCAN+U (U = 2.3 eV on Co)", "starting_structure": "a calculated one from the Alexandria database"}, "values": {"electron_mass_mₑ": "over 50", "electron_masses_by_direction_mₑ": {"in the ab plane": "over 50", "along c": "over 50"}, "electron_density_of_states_mass_mₑ": 25, "effective_density_of_conduction_states_at_300_K_per_cm3": 3.2e+21, "distance_to_the_next_conduction_band_of_its_spin_eV": 0.25, "hole_mass_mₑ": 1.2, "hole_masses_by_direction_mₑ": {"in the ab plane": 0.81, "along c": "over 50"}, "hole_density_of_states_mass_mₑ": 3.3, "effective_density_of_valence_states_at_300_K_per_cm3": 1.5e+20, "distance_to_the_next_valence_band_of_its_spin_eV": 0.53}, "ground_state": {"method": "r²SCAN+U", "program": "dft", "energy_above_hull_meV_per_atom": 98, "magnetic_order": "antiferromagnetic"}, "notes_on_the_results": {"notes": ["Electrons: 58 mₑ in the ab plane and 84 along c, with a harmonic mean of 65. Their density-of-states mass, with all bands and valleys, is 25.1 mₑ. At the edge's own wavevector, the next band of its spin lies 0.35 eV higher. Among the states within 0.1 eV of the edge, that vertical distance falls to about 0.25 eV.", "Holes: 0.81 mₑ in the ab plane and 330 along c, with a harmonic mean of 1.21. Their density-of-states mass, with all bands and valleys, is 3.25 mₑ. At the edge's own wavevector, the next band of its spin lies 0.71 eV lower. Among the states within 0.1 eV of the edge, that vertical distance falls to about 0.53 eV.", "The gap of these bands, 1.10 eV, is well under HSE06's, 2.10, but HSE06 can overstate the gaps of such compounds, so either may be the nearer.", "The magnetic cell is twice as large as the crystal's primitive cell. That folds the bands, so the next band can be the same one, brought from another wavevector."]}, "run_times": {"this_property": ["r²SCAN+U single point with band energies, 6 runs (24 atoms, 128 k-points, spin-polarised): from 1.9 min (bands at 2 k-points) to 9.2 min (bands at 320 k-points) on 16 vCPUs (Intel Xeon), summing to 33 min.", "BoltzTraP2, band interpolation and Boltzmann transport (24 atoms, 6 bands, 576 irreducible k-points): 9 s on 4 vCPUs (Intel Xeon).", "Together these used 8.9 vCPU-hours."]}}